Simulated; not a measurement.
{"formula": "PbHgI2", "space_group": "R3m", "property": "electric field gradients and quadrupole couplings", "method": {"name": "r²SCAN+rVV10", "program": "dft", "known_error": "These runs use's own PAW data, which differ from the ground state's."}, "notes": ["The gradients are for atoms at rest. Vzz is the tensor's principal value of largest size. A coupling is the size of eQVzz/h, for the isotope's tabulated quadrupole moment Q (Stone, IAEA, INDC(NDS)-0833, 2021). A site's number counts its element's sites in the structure's order.", "Spin–orbit coupling is left out, which can move the gradients at and beside Pb, Hg and I. In our tests it moved some heavy elements' by next to nothing, and Bi's in Bi₂Se₃ by over half.", "We haven't compared a gradient at Pb and Hg with measurement, so the known error doesn't cover it.", "The remaining notes are on the crystal's structure and ground state.", "Without spin–orbit coupling, the gap in r²SCAN+rVV10 of a halide of Tl or Pb is typically about 10% too narrow.", "With spin–orbit coupling a gap in r²SCAN+rVV10 is usually too narrow, so it needn't be nearer the real one than the gap without."], "caution": "The crystal's structure or ground state is in some doubt; see the notes after the results.", "values": {"sites": {"Pb": {"Vzz_1e21_V_per_m2": 1.04, "asymmetry": 0.0}, "Hg": {"Vzz_1e21_V_per_m2": -1.79, "asymmetry": 0.0, "Vzz_axis": "along c", "isotope": "201Hg", "quadrupole_coupling_size_MHz": 16.7, "highest_NQR_line_MHz": 8.37}, "I1": {"Vzz_1e21_V_per_m2": 5.1, "asymmetry": 0.0, "isotope": "127I", "quadrupole_coupling_size_MHz": 84.8, "highest_NQR_line_MHz": 25.5}, "I2": {"Vzz_1e21_V_per_m2": 4.52, "asymmetry": 0.0, "isotope": "127I", "quadrupole_coupling_size_MHz": 75.1, "highest_NQR_line_MHz": 22.5}}}, "structure": {"cell": {"a": 4.488, "c": 28.693}, "sites": [["Pb", "3a", 0, 0, 0], ["Hg", "3a", 0, 0, 0.1669], ["I", "3a", 0, 0, 0.4004], ["I", "3a", 0, 0, 0.5995]], "relaxed_in": "r²SCAN+rVV10", "starting_structure": "a calculated one from the Alexandria database"}, "ground_state": {"method": "r²SCAN+rVV10", "program": "dft", "energy_above_hull_meV_per_atom": 99, "magnetic_order": "none"}, "notes_on_the_results": {"notes": ["The remaining notes are on the crystal's structure and ground state.", "The crystal's strongest bonds, judged by their lengths, formed layers before its relaxation, and now form a three-dimensional network."]}, "run_times": {"this_property": ["r²SCAN+rVV10 single point with electric field gradients (4 atoms, 338 k-points): 22 s on 4 vCPUs (Intel Xeon)."]}}